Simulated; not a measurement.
{"formula": "Hg(ClO4)2·6H2O", "space_group": "P-3m1", "property": "relaxed structure and formation energy", "method": {"name": "r²SCAN+rVV10", "program": "dft", "known_error": "On molecular and organic crystals with hydrogen in our tests, none with a Hubbard U, it put 14 formation energies 0.1 eV per atom below their measured enthalpies, and made volumes 5% too small, on average. Its competing phases and elements may have used any of our builds. Put on one zero, their energies agreed within 0.13 meV per atom in nine of ten, but about one magnetic run in fifty ended in another state."}, "notes": ["A learned potential took the relaxation's first steps, and DFT finished it. No distortion of lower symmetry was looked for, except any that an order of spins or orbitals brings, so the crystal may be unstable against one.", "The values with spin–orbit coupling rest on a further run, with no atom moved. All the others leave it out.", "The hull is built from a list of measured and predicted phases of these elements, in the same method. Most of those were relaxed by a learned potential and then loosely by DFT, which in a few left the potential's cell as it was.", "The formation energy leaves out zero-point energy, which matters with so much hydrogen.", "The cohesive energy is relative to free atoms, and not to free molecules.", "A label such as O1 counts that element's sites, in the structure's order.", "Our list of phases has no other structure of this formula, so none was compared.", "In a crystal of molecules, the gap in r²SCAN+rVV10 was typically 35 to 45% narrower than by G₀W₀ in our tests.", "With spin–orbit coupling a gap in r²SCAN+rVV10 is usually too narrow, so it needn't be nearer the real one than the gap without."], "values": {"formation_energy_eV_per_atom": -0.69, "energy_above_hull_meV_per_atom": 79, "cohesive_energy_eV_per_atom": 3.15, "band_gap_eV": 4.24, "gap_is_direct": true, "least_direct_gap_eV": 4.24, "density_g_per_cm3": 3.03, "volume_Å3_per_atom": 9.6, "magnetic_order": "none", "formation_energy_with_spin_orbit_eV_per_atom": -0.687, "band_gap_with_spin_orbit_eV": 4.13, "least_direct_gap_with_spin_orbit_eV": 4.13, "dimensions_of_bonding": 0, "is_polar": false, "nearest_neighbours_Å": {"H–O": 0.97, "Cl–O": 1.45, "Hg–O": 2.35}, "neighbours": {"Hg": "6 O at 2.35 Å [HgO₆ octahedron]", "H": "1 O at 0.97 Å, facing 1 O at 2.07 Å (O–H···O 157°)", "Cl": "4 O at 1.45 Å", "O1": "1 Cl at 1.45 Å", "O2": "2 H at 0.97 Å (107° apart) and 1 Hg at 2.35 Å", "O3": "1 Cl at 1.45 Å"}, "lowest_mixture_of_other_formulas": [{"formula": "H2O", "space_group": "R-3", "share_of_atoms": 0.621, "formation_energy_eV_per_atom": -1.067, "structure_is_from": "the Materials Project"}, {"formula": "O2", "space_group": "C2/m", "share_of_atoms": 0.276, "formation_energy_eV_per_atom": -0.068, "structure_is_from": "the Materials Project"}, {"formula": "HgCl2", "space_group": "Pnma", "share_of_atoms": 0.103, "formation_energy_eV_per_atom": -0.845, "structure_is_from": "the Materials Project"}], "energy_above_that_mixture_meV_per_atom": 79}, "structure": {"cell": {"a": 7.924, "c": 5.12}, "sites": [["Hg", "1a", 0, 0, 0], ["H", "12j", 0.0808, 0.3578, 0.2647], ["Cl", "2d", "1/3", "2/3", 0.8159], ["O", "2d", "1/3", "2/3", 0.0985], ["O", "6i", 0.1371, 0.8629, 0.2749], ["O", "6i", 0.4329, 0.5671, 0.7206]], "relaxed_in": "r²SCAN+rVV10", "before_relaxation": {"source": "a calculated one from the Materials Project", "space_group": "P-3m1", "cell": {"a": 7.912, "c": 5.688}, "sites": [["Hg", "1a", 0, 0, 0], ["H", "12j", 0.0743, 0.3478, 0.2695], ["Cl", "2d", "1/3", "2/3", 0.8044], ["O", "2d", "1/3", "2/3", 0.0598], ["O", "6i", 0.1317, 0.8683, 0.2774], ["O", "6i", 0.4339, 0.5661, 0.7152]]}}, "notes_on_the_results": {"notes": ["The strongest bonds, judged by their lengths, form separate HgO₆H₁₂ and ClO₄ groups, and the shortest contact between those is H–O at 2.07 Å. Between atoms other than H it is O–O at 2.84 Å.", "The formation energy is relative to solid Hg, H₂ molecules, Cl₂ molecules and O₂ molecules.", "No moments survive from a start with parallel spins.", "The band gap is direct, at Γ."]}, "run_times": {"relaxation_and_ground_state": ["r²SCAN+rVV10 single point (29 atoms, 36 k-points, spin-polarised): 7 s on 16 vCPUs (AMD EPYC).", "r²SCAN+rVV10 single point (29 atoms, 36 k-points): 9 s on 4 vCPUs (Intel Xeon).", "r²SCAN+rVV10 relaxation (29 atoms, 36 k-points, 11 steps): 5 s on one H100 GPU.", "r²SCAN+rVV10 relaxation (29 atoms, 36 k-points, 2 steps): 11 s on 4 vCPUs (Intel Xeon 6975P-C).", "r²SCAN+rVV10 relaxation (29 atoms, 180 k-points, 2 steps): 5 s on 16 vCPUs (AMD EPYC).", "r²SCAN+rVV10 single point with band energies (29 atoms, 36 k-points, bands at 54 k-points): 10 s on 16 vCPUs (Intel Xeon).", "r²SCAN+rVV10 single point with band energies (29 atoms, 36 k-points, bands at 3 k-points): 10 s on 4 vCPUs (Intel Xeon Platinum 8488C).", "r²SCAN+rVV10+SOC single point with band energies, 2 runs (29 atoms, 36 k-points): 14 s (with a search for the band edges over many further k-points) and 15 s (bands at 10 k-points) on 16 vCPUs (AMD EPYC).", "Together these used 16 vCPU-minutes and 5 s of an H100."]}}